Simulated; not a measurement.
{"formula": "MgSeO3·2H2O", "space_group": "P2_1/c", "property": "elastic stiffness", "method": {"name": "r²SCAN, from the stresses under strains of about 1% with the atoms relaxed, at 0 K", "program": "dft", "known_error": "In our tests of r²SCAN on semiconductors and insulators without moments, the bulk modulus was typically 6% from the measured one (167 crystals), and the shear modulus 4%, mostly too high (57)."}, "notes": ["The constants are the independent ones, in Voigt's notation, with x along a and y in the plane of a and b.", "The first three moduli are a polycrystal's, as Hill's means of Reuss's and Voigt's bounds, and they give the sound speeds and the Debye temperature. The hydrostatic bulk modulus is a single crystal's, in the limit of zero pressure. The minimum conductivity is Cahill's estimate of what vibrations alone would carry in the same solid fully disordered, at high temperature, and isn't the crystal's.", "An elastically stable crystal can still have unstable vibrations.", "The remaining notes are on the crystal's structure and ground state.", "The gap in r²SCAN is typically 20 to 30% too narrow, by our tests."], "values": {"bulk_modulus_GPa": 49.5, "shear_modulus_GPa": 27.4, "young_modulus_GPa": 69.3, "poisson_ratio": 0.27, "elastically_stable": true, "elastic_constants_GPa": {"C11": 141, "C12": 32.0, "C13": 30.6, "C22": 77.5, "C23": 29.3, "C33": 64.7, "C44": 35.5, "C55": 22.5, "C66": 25.0, "C15": 5.4, "C25": -8.2, "C35": 2.5, "C46": -6.2}, "density_g_per_cm3": 2.92, "hydrostatic_bulk_modulus_GPa": 47.0, "bulk_modulus_bounds_GPa": [47.0, 51.9], "shear_modulus_bounds_GPa": [25.4, 29.4], "universal_anisotropy_index": 0.89, "bulk_over_shear_modulus": 1.81, "young_moduli_along_x_y_z_GPa": [119, 57.2, 50.1], "linear_compressibilities_along_x_y_z_per_TPa": [3.01, 7.81, 10.5], "longitudinal_sound_speed_km_per_s": 5.43, "transverse_sound_speed_km_per_s": 3.06, "mean_sound_speed_km_per_s": 3.41, "debye_temperature_K": 476, "minimum_lattice_thermal_conductivity_W_per_m_K": 1.4}, "structure": {"cell": {"a": 6.476, "b": 8.741, "c": 9.217, "beta": 125.24}, "sites": [["Mg", "4e", 0.1669, 0.1384, 0.0166], ["H", "4e", 0.0764, 0.1291, 0.6416], ["H", "4e", 0.298, 0.0688, 0.6294], ["H", "4e", 0.3137, -0.017, 0.2998], ["H", "4e", 0.435, 0.147, 0.3742], ["Se", "4e", 0.2336, 0.6538, 0.337], ["O", "4e", 0.0908, 0.6715, 0.7632], ["O", "4e", 0.136, 0.5942, 0.4652], ["O", "4e", 0.1607, 0.1422, 0.5818], ["O", "4e", 0.4116, 0.0645, 0.292], ["O", "4e", 0.4622, 0.2014, 0.0044]], "relaxed_in": "r²SCAN", "starting_structure": "a measured one from the Crystallography Open Database"}, "ground_state": {"method": "r²SCAN", "program": "dft", "energy_above_hull_meV_per_atom": 0, "magnetic_order": "none"}, "run_times": {"this_property": ["r²SCAN relaxation in a fixed cell for the elastic constants, 4 runs (44 atoms, 48 k-points): from 77 s (6 steps) to 83 s (7 steps) on 4 vCPUs, summing to 5.3 min.", "r²SCAN relaxation in a fixed cell for the elastic constants, 5 runs (44 atoms, 48 k-points): from 21 s (4 steps) to 83 s (7 steps) on 16 vCPUs, summing to 3.4 min.", "Together these used 76 vCPU-minutes."]}}